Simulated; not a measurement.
{"subject": "Segregation of Cl to the coincidence interface of Rh(111) with TiN(001)", "series": ["Guests at the coincidence interface of Rh(111) with TiN(001), in which the guest changes", "Cl at the interfaces of Rh (fcc), in which the other material or the faces that meet changes"], "method": "Plane-wave PAW r²SCAN, at a cutoff of 510 eV, with no spin–orbit coupling, zero-point energy or entropy. The periodic cell has 184 sites and one guest for every 1.00 nm² of the interface, 9.7 Å from its images. Its size is fixed, and its second interface, whose atoms are held, is 13.3 Å away across the Rh. The learned potential PET-MAD proposed forms at the interface from 112 starts. r²SCAN relaxed 9 of those forms, mostly the likeliest to be lowest. The perfect crystal, in a cell of 108 sites, was searched likewise. The starts had the guest both on sites and in holes, and an atom that it replaces goes to the perfect crystal. A guest beside a vacancy wasn't tried, and a large one may lie lower there. Nor was it tried on the sites of the TiN or inside that, where it may lie lower. Relaxations ran to 0.015 eV/Å, looser than the program's default, on 4 k-points with a Gaussian smearing of 0.25 eV. Each energy is a single point on 25 k-points, at a smearing of 0.15 eV, with a search for lower electronic states, extrapolated to no smearing. In those the program solves a few k-points and interpolates to the rest, which isn't its default, and the search's trials take a coarser mesh. The other cells' meshes are about as dense. The other methods are such single points on r²SCAN's lowest structures, scaled to their own volume of Rh: PBEsol (480 eV, lengths × 0.9943) and RPBE (480 eV, lengths × 1.0142). Neighbours are an element's atoms up to 1.25 times as far as its nearest. A segregation energy is a form's energy less that of the guest's lowest form in the perfect crystal, so a negative one means that the interface binds it. Whether the guest would dissolve or precipitate isn't tested.", "known_errors": "In our tests on 6 cases at interfaces, twice the area moved the lowest segregation energy by 0.04 eV on average (8% of the mean size, and at most 0.11 eV), and the change in the work of separation by 0.07 eV on average (8% of the mean size, and at most 0.18 eV). Harder searches on other potentials found a form over 0.05 eV lower, in the bulk or at the interface, in none of 20 random cases, and on the faces in 4 of 20. None of those tests had a compound wire or SiO2. ", "lab_check": "Too few measurements could be compared to pass or fail our segregation energies at interfaces. Against the only one, a loosely measured enthalpy at Al's interface with Al₂O₃, r²SCAN bound the guest too weakly, by 57% of the measured size.", "clean_interface": {"method": "r²SCAN", "surface_cells_of_wire_and_partner": [16, 11], "angle_between_their_shortest_lattice_vectors_deg": 4.3, "wire_strain_percent": 0, "partner_principal_strains_percent": [2.4, -0.8], "wire_thickness_A": 13.3, "partner_thickness_A": 8.7, "wire_atoms_in_a_full_layer": 16, "wire_atoms_added_at_the_interface": 0, "wires_outer_layers": [{"atoms": 16, "spacing_from_the_partners_first_layer_A": 2.33}], "pairs_across_the_interface": {"Rh-N": {"shortest_A": 2.12, "within_2.56_A": {"pairs_per_nm2": 5.0, "mean_A": 2.19}}, "Rh-Ti": {"shortest_A": 2.45, "within_3.62_A": {"pairs_per_nm2": 45.0, "mean_A": 2.95}}}, "work_of_separation_J_m2": 2.17, "work_of_parting_one_layer_within_the_wire_J_m2": 3.82, "found_by": "learned potentials' searches over translations and the number of the wire's atoms, with the lowest forms relaxed in r²SCAN. The orientation and termination were chosen, and the interface was kept sharp."}, "in_the_perfect_crystal": [{"form": "in place of Rh", "r²SCAN": {"site_without_the_guest": {"neighbours": "12 Rh at a mean 2.69 Å", "Voronoi_volume_A3": 13.7}, "guest_off_that_site_A": 0.48, "guest_to_neighbours_A": {"Rh": [2.37, 2.37, 2.41, 2.73, 2.73, 2.77, 2.78, 2.82, 2.83]}, "guest_Voronoi_volume_A3": 14.3, "largest_move_of_the_host_A": 0.08, "guest_Bader_charge_e": -0.4}}], "at_the_interface": [{"form": "in place of Rh, 1.3 Å from the plane", "such_places_per_nm2": 1.0, "r²SCAN": {"site_without_the_guest": {"neighbours": "1 Ti at a mean 2.46 Å, 9 Rh at a mean 2.68 Å and 4 N at a mean 3.35 Å", "Voronoi_volume_A3": 14.0}, "guest_off_that_site_A": 0.35, "guest_to_neighbours_A": {"Rh": [2.45, 2.54, 2.65, 2.72, 2.88, 2.9, 2.97, 2.98, 3.0], "Ti": [2.48], "N": [2.85, 3.11, 3.3]}, "guest_Voronoi_volume_A3": 15.0, "largest_move_of_the_host_A": 0.19, "guest_Bader_charge_e": -0.56, "segregation_energy_eV": -1.7}}, {"form": "in place of Rh, 1.3 Å from the plane", "such_places_per_nm2": 1.0, "r²SCAN": {"site_without_the_guest": {"neighbours": "1 Ti at a mean 2.45 Å, 9 Rh at a mean 2.67 Å and 4 N at a mean 3.36 Å", "Voronoi_volume_A3": 14.0}, "guest_off_that_site_A": 0.41, "guest_to_neighbours_A": {"Rh": [2.45, 2.49, 2.7, 2.76, 2.82, 2.86, 2.98, 3.02, 3.05], "Ti": [2.45], "N": [3.0, 3.0, 3.37, 3.37]}, "guest_Voronoi_volume_A3": 15.1, "largest_move_of_the_host_A": 0.23, "guest_Bader_charge_e": -0.56, "segregation_energy_eV": -1.7}}, {"form": "in place of Rh, 1.3 Å from the plane", "such_places_per_nm2": 1.0, "r²SCAN": {"site_without_the_guest": {"neighbours": "1 Ti at a mean 2.48 Å, 9 Rh at a mean 2.66 Å and 3 N at a mean 3.27 Å", "Voronoi_volume_A3": 13.8}, "guest_off_that_site_A": 0.56, "guest_to_neighbours_A": {"Rh": [2.36, 2.49, 2.61, 2.76, 2.92, 2.92, 2.94], "Ti": [2.42], "N": [2.95, 3.09, 3.18, 3.42]}, "guest_Voronoi_volume_A3": 15.0, "largest_move_of_the_host_A": 0.33, "guest_Bader_charge_e": -0.55, "segregation_energy_eV": -1.58}}, {"form": "in place of Rh, 1.2 Å from the plane", "such_places_per_nm2": 1.0, "r²SCAN": {"site_without_the_guest": {"neighbours": "2 Ti at a mean 2.81 Å, 9 Rh at a mean 2.69 Å and 2 N at a mean 3.00 Å", "Voronoi_volume_A3": 14.0}, "guest_off_that_site_A": 0.32, "guest_to_neighbours_A": {"Rh": [2.43, 2.56, 2.61, 2.62, 2.87, 2.9, 2.97, 2.99, 3.01], "Ti": [2.56], "N": [2.77, 3.28, 3.3]}, "guest_Voronoi_volume_A3": 14.9, "largest_move_of_the_host_A": 0.17, "guest_Bader_charge_e": -0.54, "segregation_energy_eV": -1.57}}, {"form": "in place of Rh, 1.2 Å from the plane", "such_places_per_nm2": 1.0, "r²SCAN": {"site_without_the_guest": {"neighbours": "1 Ti at a mean 2.54 Å, 9 Rh at a mean 2.68 Å and 2 N at a mean 3.03 Å", "Voronoi_volume_A3": 14.0}, "guest_off_that_site_A": 0.53, "guest_to_neighbours_A": {"Rh": [2.35, 2.47, 2.57, 2.78, 2.94], "Ti": [2.42], "N": [2.87, 3.12, 3.14, 3.55]}, "guest_Voronoi_volume_A3": 14.9, "largest_move_of_the_host_A": 0.27, "guest_Bader_charge_e": -0.54, "segregation_energy_eV": -1.54}}, {"form": "in place of Rh, 1.2 Å from the plane", "such_places_per_nm2": 1.0, "r²SCAN": {"site_without_the_guest": {"neighbours": "1 Ti at a mean 2.48 Å, 9 Rh at a mean 2.68 Å and 3 N at a mean 3.22 Å", "Voronoi_volume_A3": 14.0}, "guest_off_that_site_A": 0.37, "guest_to_neighbours_A": {"Rh": [2.42, 2.46, 2.73, 2.74, 2.82, 2.91, 2.98], "Ti": [2.47], "N": [2.89, 2.94, 3.5, 3.58]}, "guest_Voronoi_volume_A3": 14.8, "largest_move_of_the_host_A": 0.21, "guest_Bader_charge_e": -0.55, "segregation_energy_eV": -1.53}}, {"form": "in place of Rh, 2.8 Å from the plane (the roomiest site)", "such_places_per_nm2": 1.0, "r²SCAN": {"site_without_the_guest": {"neighbours": "12 Rh at a mean 2.73 Å", "Voronoi_volume_A3": 14.4}, "guest_off_that_site_A": 0.73, "guest_to_neighbours_A": {"Rh": [2.28, 2.33, 2.37, 2.76, 2.78, 2.8]}, "guest_Voronoi_volume_A3": 15.2, "largest_move_of_the_host_A": 0.22, "guest_Bader_charge_e": -0.4, "segregation_energy_eV": -0.74}}, {"form": "in place of Rh, 3.4 Å from the plane (the tightest site)", "such_places_per_nm2": 1.0, "r²SCAN": {"site_without_the_guest": {"neighbours": "12 Rh at a mean 2.68 Å", "Voronoi_volume_A3": 13.6}, "guest_off_that_site_A": 0.58, "guest_to_neighbours_A": {"Rh": [2.31, 2.39, 2.4, 2.74, 2.77, 2.78, 2.78, 2.79, 2.82]}, "guest_Voronoi_volume_A3": 14.2, "largest_move_of_the_host_A": 0.14, "guest_Bader_charge_e": -0.41, "segregation_energy_eV": -0.41}}], "lowest_form": {"segregation_energy_eV": {"r²SCAN": -1.7, "PBEsol": -1.72, "RPBE": -1.63}, "agreement": "The methods agree on the sign. In r²SCAN, PBEsol and RPBE the interface binds the guest. They span 0.09 eV, or 5% of the largest."}, "cohesion": {"method": "The cell is parted between its two materials by 13 Å of vacuum, with a dipole correction, and relaxed. The change in the work of separation is the guest's energy on the faces less that in its lowest form at the interface (Rice and Wang's measure), so a positive one strengthens it and a negative one embrittles it. This is ideal brittle parting, with no plasticity, and it matters only as far as the guest gathers there. r²SCAN relaxed 4 of the potential's forms on the faces. The two materials stay joined at the cell's second interface.", "lab_check": "This sort missed its lab check, of the sign of a guest's effect on adhesion. With the guest in the lowest form that counted on either face, r²SCAN (in some cases r²SCAN+rVV10) had the right sign in 12 of 13 cases where it lowers a measured adhesion, and in 6 of 11 where it raises one (3 of 11 before we found values on oxides' faces unsound, and stopped counting them). With the guest kept on the wire's face those were 9 of 13 and 9 of 11. Most of the measurements are loose, and a bare face can be far more reactive than a real one.", "doubts": ["Some of these results are doubtful; see the notes after them."], "with_the_guest_on_the_face_of_the_wire": {"form": "added, 1.9 Å beyond the outermost plane of the face of Rh", "r²SCAN": {"guest_to_neighbours_A": {"Rh": [2.43, 2.43, 2.44]}, "largest_move_of_the_host_A": 0.07, "guest_Bader_charge_e": -0.42, "change_in_work_function_eV": -0.01, "segregation_energy_eV": -5.0}, "change_in_work_of_separation_eV_per_guest": {"r²SCAN": -3.3, "PBEsol": -3.19, "RPBE": -3.1}, "at_this_coverage": {"r²SCAN": {"J_m2": -0.53, "percent_of_the_clean_work": -24.3}}, "agreement": "The methods agree on the sign. In r²SCAN, PBEsol and RPBE it lowers the work of this parting, which isn't the easiest. They span 0.20 eV, or 6% of the largest."}, "with_the_guest_on_the_face_of_the_other_material": {"form": "added, 2.4 Å beyond the outermost plane of the face of TiN", "r²SCAN": {"guest_to_neighbours_A": {"Ti": [2.35]}, "largest_move_of_the_host_A": 0.23, "guest_Bader_charge_e": -0.71, "change_in_work_function_eV": 1.09, "segregation_energy_eV": -5.35}, "change_in_work_of_separation_eV_per_guest": {"r²SCAN": -3.65, "PBEsol": -3.19, "RPBE": -3.54}, "at_this_coverage": {"r²SCAN": {"J_m2": -0.58, "percent_of_the_clean_work": -26.9}}, "agreement": "The methods agree on the sign. In r²SCAN, PBEsol and RPBE it lowers the work of separation of the interface. They span 0.46 eV, or 13% of the largest."}, "notes_on_the_results": {"doubts": ["In r²SCAN, on the faces, the cell without the guest is magnetic, which may be an artefact."]}}, "structure": {"about": "The lowest form at the interface, relaxed in r²SCAN, in Å, from the guest outwards. The interface is normal to z.", "cell": [[-2.687, 9.309, 0.0], [-10.749, 0.0, 0.0], [0.408, 1.382, 21.998]], "atoms": "Cl 0.00 0.00 0.00; Rh 1.21 -2.12 -0.22; Ti -0.65 -0.03 2.39; Rh 2.52 0.27 -0.15; Rh -1.53 -2.15 0.18; Rh -0.18 -1.29 -2.39; N 1.43 -0.46 2.43; Rh 1.15 2.64 -0.17; Rh 1.17 1.08 -2.42; Rh -1.53 1.06 -2.32; Rh -1.49 2.58 -0.13; Rh -2.98 0.26 0.22; N -0.28 2.04 2.34; N -1.04 -2.13 2.30; Ti 1.84 1.65 2.20; N -2.73 0.38 2.31; Ti 1.11 -2.63 2.22; Rh 2.50 -1.26 -2.39; Rh -2.82 -1.26 -2.16; Ti -2.38 2.50 2.22; Rh -0.18 3.38 -2.38; Ti 3.50 -0.83 2.14; Ti -3.15 -1.71 2.23; Rh 3.85 -2.07 -0.13; Rh -1.50 -3.61 -2.12; Rh -0.10 -4.45 0.10; N -0.67 -0.04 4.40; Rh 1.15 -3.61 -2.38; Rh 3.76 2.57 -0.13; Ti 0.11 4.11 2.10; Rh 3.86 1.05 -2.35; Ti 1.45 -0.48 4.41; Rh 1.16 -0.49 -4.55; N 3.86 1.24 2.45; Rh -1.52 -0.49 -4.50; Rh -4.30 -2.08 -0.10; Rh -4.18 1.06 -2.16; Rh 2.51 3.37 -2.36; Ti -0.29 2.10 4.40; Rh -0.19 1.83 -4.54; N 3.13 -3.00 2.39; Rh -2.86 3.37 -2.22; N 2.15 3.77 2.42; Ti -1.42 -4.23 2.26; Ti -1.05 -2.16 4.40; Rh -4.29 2.62 0.21; N 1.78 1.66 4.41; Rh 2.49 -4.38 -0.22; Rh 5.08 0.24 -0.12; N 1.04 -2.58 4.36; Ti -2.77 0.39 4.42; Rh -2.98 -4.36 0.15; Rh -0.18 -2.82 -4.52; Ti -4.85 0.79 2.23; Rh 2.54 1.83 -4.53; N -2.02 4.62 2.28; N -2.38 2.50 4.37; Rh -2.85 1.83 -4.47; N -3.12 -1.73 4.39; N -3.47 -3.86 2.29; N 3.49 -0.89 4.42; Rh 3.86 -3.61 -2.38; N -4.45 2.91 2.32; Ti 4.19 3.37 2.20; Rh 5.20 -1.27 -2.32; Rh 2.51 -2.83 -4.53; Rh -2.83 -2.82 -4.41; Rh 3.88 -0.49 -4.51; Rh -4.20 -3.59 -2.27; Ti 3.86 1.25 4.43; N 0.07 4.19 4.37; Rh -4.17 -0.48 -4.42; Ti 3.14 -3.02 4.40; Ti 2.14 3.79 4.41; N 5.55 -1.28 2.44; Rh 1.18 4.16 -4.53; N -1.41 -4.27 4.37; Rh -1.53 4.15 -4.53; Ti -0.68 -0.02 6.47; Ti 5.17 -3.34 2.18; N -4.83 0.81 4.40; Ti -2.01 4.61 4.39; N 1.41 -0.47 6.55; Rh 5.13 -4.41 -0.12; Rh -0.16 0.29 -6.77; Ti -3.49 -3.86 4.43; Rh -5.54 3.40 -2.18; N -0.31 2.08 6.54; Ti -4.46 2.92 4.41; N 4.22 3.35 4.39; N -1.05 -2.15 6.53; Ti 1.78 1.64 6.54; Ti 1.04 -2.60 6.47; N -2.76 0.39 6.54; Rh 1.17 -2.04 -6.73; Rh 2.51 0.29 -6.68; Rh -1.50 -2.04 -6.73; Ti 5.55 -1.31 4.45; Rh 3.89 4.17 -4.44; Rh -2.82 0.29 -6.72; Rh 1.16 2.62 -6.70; Rh -5.51 1.85 -4.43; Rh -4.19 4.17 -4.40; Ti -2.39 2.54 6.50; Rh -1.50 2.61 -6.76; Rh 5.23 -2.81 -4.48; Ti -3.13 -1.74 6.53; Ti 3.48 -0.89 6.56; N 5.20 -3.42 4.40; N 3.85 1.22 6.59; Ti 0.06 4.17 6.51; N 3.11 -3.01 6.55; N 2.14 3.76 6.57; Rh 3.87 -2.04 -6.66; Rh -0.16 -4.37 -6.72; Rh -4.15 -2.03 -6.61; Rh 3.90 2.62 -6.62; Ti -4.83 0.81 6.55; N -2.02 4.62 6.52; Rh -4.15 2.62 -6.64; N -3.49 -3.84 6.56; Rh 2.52 -4.37 -6.71; Rh -2.81 -4.36 -6.62; N -4.46 2.93 6.54; Ti 4.21 3.35 6.55; Rh -5.49 0.29 -6.61; N -0.69 0.00 8.60; N 5.55 -1.31 6.59; Ti 1.39 -0.54 8.64; Ti -0.33 2.07 8.63; N 1.02 -2.58 8.49; N 1.76 1.60 8.63; Ti -1.01 -2.13 8.65; Rh -0.14 -1.25 -8.94; Ti 5.19 -3.43 6.55; Ti -2.72 0.36 8.65; Rh 1.19 1.10 -8.94; Rh -1.49 1.05 -9.00; Ti -4.10 5.06 6.49; N -2.39 2.55 8.60; Rh 2.52 -1.25 -8.87; N -3.10 -1.71 8.65; N 3.46 -0.92 8.65; Rh -2.85 -1.27 -8.94; Rh 5.23 -4.37 -6.64; Rh -0.14 3.42 -8.92; N 0.06 4.14 8.61; Ti 3.81 1.28 8.74; Rh 3.90 1.07 -8.74; Ti 3.05 -3.04 8.65; Rh 1.20 -3.57 -8.91; Ti 2.11 3.80 8.68; Rh -1.51 -3.61 -8.94; Rh 2.55 3.39 -8.79; Rh -4.16 1.08 -8.85; N -4.81 0.83 8.64; Rh -2.85 3.38 -8.96; Ti -2.04 4.68 8.65; N 4.20 3.34 8.58; Ti -3.44 -3.86 8.73; Ti -4.43 2.90 8.70; Rh 5.25 -1.25 -8.74; Rh 3.88 -3.59 -8.84; Rh -4.15 -3.57 -8.74; Ti 5.53 -1.30 8.73; N 5.15 -3.45 8.66; N -4.09 5.07 8.62; Rh -1.04 0.81 10.76; Rh 1.65 1.01 10.72; Rh -5.50 3.41 -8.77; Rh 0.33 -1.42 10.93; Rh -2.46 -1.45 10.77; Rh 3.01 -1.36 10.74; Rh 0.31 3.36 10.74; Rh -2.39 3.14 10.71; Rh -1.04 -3.79 10.74; Rh -3.84 0.91 10.88; Rh 3.93 -0.46 -10.89; Rh 1.68 -3.70 10.93; Rh 3.04 3.25 10.99; Rh 4.41 -3.70 10.80; Rh -5.52 1.86 -10.93; Rh 5.27 -2.79 -10.87; Rh -4.14 -5.13 -10.89"}, "run_times": ["relaxations with the learned potential PET-MAD, which propose the guest's sites, 3 runs (108 to 184 atoms): 111 to 507 s each on 16 vCPUs (AMD EPYC, Intel Xeon).", "r²SCAN relaxation, 4 runs (108 to 109 atoms): 135 to 368 s each on 8 vCPUs (AMD EPYC, Intel Xeon).", "r²SCAN single point, with a search for lower electronic states, in the DFT code, 2 runs (108 to 184 atoms): 35 to 170 s each on one H200.", "r²SCAN single point, with a search for lower electronic states, in the DFT code, 10 runs (108 to 184 atoms): 460 to 3,390 s each on 16 vCPUs (AMD EPYC, Intel Xeon).", "PBEsol stresses of the perfect crystal, for its lattice, in the DFT code (1 atoms): 6 s on 16 vCPUs (AMD EPYC).", "PBEsol single point, with a search for lower electronic states, in the DFT code, 2 runs (108 to 184 atoms): 375 to 614 s each on 16 vCPUs (AMD EPYC).", "PBEsol single point, with a search for lower electronic states, in the DFT code (108 atoms): 25 s on one H100.", "RPBE stresses of the perfect crystal, for its lattice, in the DFT code (1 atoms): 5 s on 16 vCPUs (AMD EPYC).", "RPBE single point, with a search for lower electronic states, in the DFT code, 2 runs (108 to 184 atoms): 384 to 871 s each on 16 vCPUs (AMD EPYC).", "RPBE single point, with a search for lower electronic states, in the DFT code, 3 runs (108 to 184 atoms): 24 to 46 s each on one H200.", "r²SCAN relaxation, 16 runs (184 to 185 atoms): 287 to 1,056 s each on 16 vCPUs (AMD EPYC, AMD EPYC 9755, Intel Xeon, Intel Xeon 6975P-C).", "PBEsol single point, with a search for lower electronic states, in the DFT code, 2 runs (184 atoms): 29 to 42 s each on one H200.", "r²SCAN relaxation (184 atoms): 18 s on one H200.", "r²SCAN single point, with a search for lower electronic states, in the DFT code, 3 runs (184 to 185 atoms): 2,144 to 4,198 s each on 32 vCPUs (AMD EPYC, Intel Xeon).", "PBEsol single point, with a search for lower electronic states, in the DFT code, 3 runs (184 to 185 atoms): 657 to 1,112 s each on 32 vCPUs (AMD EPYC, Intel Xeon).", "RPBE single point, with a search for lower electronic states, in the DFT code, 3 runs (184 to 185 atoms): 764 to 3,101 s each on 32 vCPUs (AMD EPYC, AMD EPYC 9755, Intel Xeon)."]}